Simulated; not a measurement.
{"material": "amorphous Hf₇₈Sc₂₂ oxide", "nominal_atomic_percent": {"Hf": 26.99, "O": 65.4, "Sc": 7.61}, "how_its_cells_were_made": "The learned potential PET-MAD-S 1.6 cooled 6 melts of about 103 atoms (starting temperature 4200 to 4500 K) at 91 to 300 K/ps, with its pressure corrected to DFT's, to 45% of their starting temperature, and then to 300 K in a few ps. VASP, in r²SCAN+rVV10 without spin, then relaxed each glass's atoms and volume at 0 K. Springs kept the hot anions from pairing. So fast a quench leaves more disorder than a real glass has, and the composition may really crystallise or unmix.", "cell": "Number 5 of 6. One cell's values scatter about the glass's.", "atoms_in_the_cell": {"Hf": 28, "O": 68, "Sc": 8}, "structure": {"method": "A learned potential's quench, last relaxed in r²SCAN+rVV10 by our DFT code.", "cubic_cell_side_angstrom": 10.92, "positions_angstrom": {"Hf": [[5.24, 1.0, 2.87], [4.87, 8.49, 4.34], [10.19, 9.09, 2.82], [8.34, 4.22, 8.57], [1.75, 6.86, 2.77], [2.61, 6.2, 9.02], [6.87, 8.88, 1.64], [1.52, 1.01, 1.88], [5.03, 0.01, 6.73], [8.57, 1.16, 2.04], [10.34, 6.66, 8.45], [10.16, 8.9, 6.13], [3.02, 2.44, 4.46], [5.17, 8.95, 9.95], [8.11, 3.42, 4.84], [7.5, 3.93, 0.79], [8.93, 9.2, 9.89], [10.28, 1.27, 10.22], [10.68, 3.66, 2.6], [8.05, 6.44, 3.61], [9.78, 6.27, 0.97], [4.34, 3.1, 0.64], [2.73, 9.16, 7.71], [0.01, 1.42, 4.96], [8.59, 1.19, 7.31], [4.28, 6.34, 0.71], [0.69, 3.18, 7.58], [3.05, 5.66, 5.9]], "O": [[10.9, 2.53, 0.8], [8.64, 3.22, 2.45], [4.61, 6.56, 4.96], [3.22, 0.34, 7.74], [3.24, 9.74, 9.99], [10.33, 4.67, 7.29], [8.3, 10.17, 2.72], [6.87, 3.52, 9.75], [2.48, 7.28, 0.69], [3.27, 4.73, 10.54], [1.82, 0.69, 4.22], [5.14, 8.1, 0.98], [6.13, 2.14, 1.19], [1.05, 9.98, 2.21], [0.77, 5.4, 9.5], [3.08, 8.32, 3.39], [10.05, 7.57, 10.36], [7.92, 5.69, 1.65], [4.57, 1.15, 4.87], [7.14, 1.37, 3.53], [1.22, 2.33, 9.29], [8.88, 8.23, 4.55], [10.39, 1.34, 2.88], [6.51, 0.9, 7.83], [7.8, 3.2, 6.84], [10.46, 10.33, 4.59], [5.62, 9.95, 2.92], [8.77, 1.43, 5.24], [6.19, 10.5, 0.1], [9.6, 10.4, 0.53], [2.5, 2.37, 0.55], [6.82, 4.6, 3.8], [1.56, 2.76, 5.82], [0.56, 8.05, 4.11], [8.72, 7.89, 1.91], [4.01, 4.03, 5.23], [9.14, 4.68, 10.63], [6.14, 9.76, 5.48], [8.91, 0.16, 9.08], [1.61, 5.64, 4.54], [10.88, 7.03, 6.55], [6.39, 7.54, 3.23], [8.63, 10.23, 6.54], [7.24, 8.38, 10.4], [1.15, 9.53, 6.53], [0.27, 7.72, 1.61], [8.56, 5.41, 5.3], [4.41, 7.02, 9.66], [1.11, 0.16, 10.73], [10.21, 3.45, 4.64], [1.55, 2.87, 3.05], [4.57, 1.85, 9.98], [4.3, 2.99, 2.83], [3.11, 7.17, 7.26], [0.64, 5.08, 1.39], [3.47, 5.73, 2.47], [4.97, 9.33, 8.01], [9.6, 2.61, 8.76], [5.56, 4.75, 1.08], [10.02, 5.69, 3.16], [3.6, 9.46, 5.72], [8.4, 1.84, 0.17], [9.77, 8.64, 8.15], [8.45, 6.15, 8.41], [10.69, 1.38, 6.95], [1.52, 7.99, 9.06], [2.38, 4.68, 7.59], [3.46, 0.6, 2.05]], "Sc": [[2.81, 0.91, 9.69], [1.45, 8.89, 0.13], [1.31, 3.9, 10.78], [6.53, 1.33, 10.02], [4.92, 4.88, 3.58], [7.85, 10.44, 4.71], [10.55, 5.52, 5.31], [1.87, 9.61, 4.5]]}}, "density": {"method": "The volume that VASP's r²SCAN+rVV10 gave after the learned potential's quench.", "known_error": "It was 4% from the measured density (root mean square) in 45 oxide glasses and dense films.", "g_per_cm3": 8.22}, "thermal_conductivity": {"method": "Calculated by the harmonic theory of Allen and Feldman, in r²SCAN+rVV10 without spin, by our plane-wave PAW DFT code. That relaxed the cell's atoms again at its volume, to 0.003 eV/Å, and found its force constants by perturbation theory, at 500 eV and Γ. They were interpolated to 4×4×4 wavevectors, with the long-ranged forces of the Born charges. A mode's diffusivity sums its couplings to the others by the heat flux, and we gave that sum's delta function a Gaussian's standard deviation of 1.1 meV, which is four spacings of the lower half of the modes. The modes have Bose–Einstein statistics, and the structure is frozen at every temperature. Anharmonicity, the long free paths of sound waves, any electrons' heat and a film's interfaces are left out.", "known_error": "It usually reads low, and it failed its check on films. For about 55 bulk oxide glasses at room temperature, it gave a median 0.8 of the measured value, and 0.65 to 1.1 for eight in ten. About a quarter of those were measured as diffusivities, which we multiplied by our own heat capacities. For 19 oxide and nitride films the median was 0.8 too, but that range was 0.5 to 1.6, and it predicted the changes between one laboratory's films no better than assuming none. In–Zn and In–Ga–Zn oxides read 0.45 to 0.75, and no oxide of Hf or Zr could be checked. Other temperatures are nearly unchecked, and the cold values can be much lower still, as Si₃N₄'s was at 100 K.", "at_300_k_w_per_m_k": 0.809, "along_x_y_and_z_at_300_k_w_per_m_k": [0.804, 0.825, 0.8], "by_temperature_w_per_m_k": {"100 K": 0.37, "150 K": 0.529, "200 K": 0.653, "250 K": 0.744, "300 K": 0.809, "400 K": 0.891, "500 K": 0.937, "600 K": 0.964}}, "dielectric_response": {"method": "Perturbation theory in r²SCAN+rVV10 by our DFT code, on a shifted 2×2×2 mesh, with the ions' part from the harmonic modes at Γ. One soft mode can dominate that part in a cell.", "known_error": "These weren't themselves checked against measurements. In 356 oxide cells both constants were a median 2% above those of a method in VASP, whose static constant erred by about 25% against measured oxides. That one was 1.6 to 1.8 times too high for five of nine films with much La or Zr, and only 0.4 to 0.6 of the four highest measured constants, those of Nb₂O₅, SrTa₂O₆, LaLuO₃ and a bismuth borate.", "electronic_dielectric_constant": 4.28, "static_dielectric_constant": 18.7, "mean_born_charges_e": {"Hf": 4.91, "O": -2.47, "Sc": 3.81}}, "notes_on_the_results": {"remarks": ["1 of the 6 melts showed Bragg peaks at first, and ended amorphous only when cooled again, faster."]}, "run_times": ["r²SCAN+rVV10 relaxation, perturbation theory with a field and Allen–Feldman sums in our DFT code (104 atoms): 837 s on 16 vCPUs (AMD EPYC)."]}